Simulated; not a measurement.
{"formula": "SrNi3Ti4O12", "space_group": "Im-3", "property": "magnetic ground state among collinear orders", "method": {"name": "r²SCAN+U (U = 2.4 eV on Ni and 1.4 eV on Ti)", "program": "dft", "known_error": "On oxides and halides with a U in our tests, it told rightly whether a magnet has a net moment or is an antiferromagnet in 158 of 184, missed measured ordered moments by 0.3 μB on average, and gave an order to 10 of 11 that really have none. Its competing phases and elements may have used any of our builds. Put on one zero, their energies agreed within 0.13 meV per atom in nine of ten, but about one magnetic run in fifty ended in another state."}, "notes": ["The moments are spins alone, and a site's is that within a sphere whose radius is about 0.4 of its atom's shortest bond.", "In our tests on oxides of divalent Mn or Ni, the gap in r²SCAN with a U was mostly too narrow, by up to 1.8 eV."], "caution": "Some of these results are doubtful; see the notes after them.", "values": {"magnetic_order": "ferromagnetic", "kind_of_order_is_decided_in_this_method": false, "net_moment_μB_per_formula_unit": 6.0, "magnetisation_T": 0.34, "site_moments_μB": {"Ni": 1.67, "O": 0.04}, "list_of_orders": [{"order": "spins opposed in 1/3 of the Ni–Ni pairs at 3.73 Å and 2/3 at 5.27 Å", "energy_meV_per_magnetic_atom": -0.1}, {"order": "parallel spins", "energy_meV_per_magnetic_atom": 0}, {"order": "spins opposed in 2/3 of the Ni–Ni pairs at 3.73 Å and half at 5.27 Å", "energy_meV_per_magnetic_atom": 1.3}, {"order": "spins opposed in 2/3 of the Ni–Ni pairs at 3.73 Å and 2/3 at 5.27 Å", "energy_meV_per_magnetic_atom": 2.2}, {"order": "spins opposed in all of the Ni–Ni pairs at 3.73 Å and none at 5.27 Å", "energy_meV_per_magnetic_atom": 2.8}]}, "structure": {"cell": {"a": 7.46}, "sites": [["Sr", "2a", 0, 0, 0], ["Ni", "6b", 0, 0.5, 0.5], ["Ti", "8c", 0.25, 0.25, 0.25], ["O", "24g", 0, 0.1855, 0.3038]], "relaxed_in": "r²SCAN+U (U = 2.4 eV on Ni and 1.4 eV on Ti)", "starting_structure": "a calculated one from the Open Quantum Materials Database"}, "ground_state": {"method": "r²SCAN+U", "program": "dft", "energy_above_hull_meV_per_atom": 70}, "notes_on_the_results": {"notes": ["By their coarse meshes of k-points, the list's energies can be several meV off.", "The magnetic order is undecided, since the lowest states are too close to rank with confidence. One of them has opposed spins and no net moment, and the values are for another.", "No state is clearly lower than this one, of those found from six collinear starts. The list's distances and energies, per Ni, are from rougher runs with fewer k-points, on the structure relaxed from parallel spins. With the full k-points, and relaxed only where that promised a gain, the best other state lies 0.1 meV per Ni lower. That is so slight that parallel spins are shown by convention. The gap depends on the order: in r²SCAN+U and on the same k-points, another state, with opposed spins and no net moment, has a gap that is 0.14 eV wider. In the rougher runs, an opposed order at +2.8 meV per Ni has a gap in r²SCAN+U that is 0.27 eV wider than parallel spins'. The list leaves out the state without moments, which lies at +1069.", "The electrons with a U may settle in several states, and this is the lowest that a search found in this cell."]}}